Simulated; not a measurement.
{"formula": "Y5C2I9", "space_group": "P2_1/c", "property": "orbital make-up of the electronic states", "method": {"name": "r²SCAN+rVV10, with Löwdin's projections of the states", "program": "our DFT code", "known_error": "In our tests on 61 crystals, our DFT code and VASP agreed within 0.05 eV on a centre and 1 point on a share nine times in ten, but another choice of orbitals often changes a share by 10 to 60% of itself, and typically moves a centre by 0.1 eV, or by 0.3 for an early metal's d and 0.7 for a metal's p."}, "notes": ["Our DFT code projects the states on free atoms' orbitals, made orthogonal by Löwdin's method, and our own script averages over energy, so counts and shares are approximate.", "A shell's centre is the mean energy of the middle 80% of its filled states, over all its element's atoms, and its marks are the means around their 10% and 90% points. Its count includes its share of the bonds, so a formally empty shell has one too.", "Energies are from the valence-band top, and states are counted down to −17 eV. A shell may have gaps between its marks, so its centre is a mean and needn't be a level. Weight in a distant band can pull a mark far out, and the centre too.", "The shares of the highest filled and the lowest empty state are means over any states that are degenerate with them. Those within 0.3 eV can differ, since a flatter band nearby can outweigh that state.", "The rest of the states lies in shells that aren't named, such as most elements' outer s, or in no orbital, as between the atoms. Most metals' empty p shells aren't projected on, so their neighbours' counts and shares take in part of that weight.", "The d shell of Y is wide enough to take in part of the neighbours' states, so its weight in the filled states can be too high.", "These states are calculated without spin–orbit coupling, which would split I 5p."], "caution": "The crystal's structure or ground state is in some doubt; see the notes after the results.", "values": {"filled_shells": {"Y 4d": {"electrons_per_atom": 1.9, "centre_eV": null, "lower_mark_eV": null, "upper_mark_eV": -0.3}, "C 2p": {"electrons_per_atom": 3.3, "centre_eV": null, "lower_mark_eV": null, "upper_mark_eV": -0.3}, "I 5p": {"electrons_per_atom": 5.3, "centre_eV": -2.93, "lower_mark_eV": -4.2, "upper_mark_eV": -1.7}}, "shares_within_0.3_eV_of_the_valence_band_top_percent": {"Y 4d": 55, "C 2p": 35, "I 5p": 8, "the rest": 2}, "shares_within_0.3_eV_of_the_conduction_band_bottom_percent": {"Y 4d": 91, "I 5p": 3, "C 2p": 2, "the rest": 4}, "shares_of_the_highest_filled_state_percent": {"Y 4d": 53, "C 2p": 36, "I 5p": 8, "the rest": 3}, "shares_of_the_lowest_empty_state_percent": {"Y 4d": 91, "I 5p": 3, "C 2p": 3, "the rest": 3}}, "structure": {"cell": {"a": 10.491, "b": 17.16, "c": 14.014, "beta": 121.21}, "sites": [["Y", "4e", 0.0073, 0.0542, 0.2536], ["Y", "4e", 0.0142, 0.6573, 0.7187], ["Y", "4e", 0.1549, 0.042, 0.0356], ["Y", "4e", 0.2042, 0.6802, 0.5531], ["Y", "4e", 0.3463, 0.5573, 0.8039], ["C", "4e", 0.0704, 0.5304, 0.6645], ["C", "4e", 0.1239, 0.5854, 0.6172], ["I", "4e", 0.0969, 0.0658, 0.6507], ["I", "4e", 0.0991, 0.6893, 0.1427], ["I", "4e", 0.1005, 0.1984, 0.1687], ["I", "4e", 0.2912, 0.1778, 0.967], ["I", "4e", 0.3068, 0.684, 0.9438], ["I", "4e", 0.3123, 0.565, 0.4451], ["I", "4e", 0.3162, 0.0604, 0.4613], ["I", "4e", 0.4776, 0.0662, 0.2388], ["I", "4e", 0.4911, 0.1833, 0.7485]], "relaxed_in": "r²SCAN+rVV10", "starting_structure": "a measured one from the Crystallography Open Database"}, "ground_state": {"method": "r²SCAN+rVV10", "program": "our DFT code", "energy_above_hull_meV_per_atom": 0, "magnetic_order": "none"}, "notes_on_the_results": {"notes": ["Part of Y 4d lies far down, among the s bands, which pull its lower mark down to −10.0 eV, and can pull its centre too, which comes out at −3.13 eV, so neither is given as a value.", "Part of C 2p lies far down, among the s bands, which pull its lower mark down to −8.0 eV, and can pull its centre too, which comes out at −3.46 eV, so neither is given as a value.", "The remaining notes are on the crystal's structure and ground state.", "At its size, the gap in r²SCAN+rVV10 is typically 20 to 40% too narrow, by our tests, and can be under half the real one."]}, "run_times": {"this_property": ["Our DFT code, r²SCAN+rVV10 single point with density of states (64 atoms, 3×3×3 k-mesh, 120-point k-mesh for the density of states): 30 min on 16 vCPUs (Intel Xeon)."]}}